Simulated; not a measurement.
{"step": "CF3C(O)O* → CF2C(O)O* + F*", "face": "Ru(0001)", "about": "Part of a network of reactions for the thermal atomic layer deposition of Ru on itself. The slab was cut from the crystal at rev-vdW-DF2's lattice (a = 2.711, c = 4.276 Å), and is 6.4 Å thick, with its lowest 50% of atoms held. In rev-vdW-DF2's tests of this slab with Cl, CO and an adatom, a finer k-mesh than the energies' moved an energy of adsorption by up to 0.01 eV (0.5%), a wider cell (where the site was the same) by 0.01 eV (0.6%), and more held layers by 0.07 eV (3.3%), where the percentages are of those energies' mean size.", "method": "Plane-wave PAW DFT in our DFT code. rev-vdW-DF2 made the structures and vibrations, from starts that learned potentials proposed, and r²SCAN+rVV10, optB88-vdW and RPBE are single points on those structures. optB88-vdW is close kin to rev-vdW-DF2, so their agreement shows little, and RPBE has no dispersion, so it binds large fragments too weakly. A star marks what is adsorbed. Each fragment is alone in its cell on a clean face, where a film that grows is crowded and rough. Energies are electronic, with no zero-point energy unless they say so. The slab is Ru64, with its lowest 32 atoms held, in a cell of 1.02 nm² by 25 Å, with a dipole correction. Its k-mesh is 2×2 shifted for structures and 3×3 shifted for energies, which are extrapolated from a Gaussian smearing of 0.2 eV. Each energy had a search for lower electronic states. rev-vdW-DF2's also tested for a magnet, and the other methods have spin only where it found one. Wavenumbers are with the slab held still, so by the reduced mass the stretch of a bond to one of its atoms is too low, by up to about half where that atom is much the lighter. Reactants and products are each at their lowest found, and apart, from runs that aren't among those timed here. Atoms count as bonded within 1.22 times the sum of their covalent radii plus 0.1 Å, and hollows of different stacking aren't told apart.", "search": "The learned potential PET-MAD began 18 scans and 40 guesses with the bonds half made, and refined the lowest, which it also tried at 24 other places. Another learned potential climbed from 32 copies of the lowest tops. DFT tried 2 of the lowest paths, and a lower one may exist. Moves between sites and conformers are taken to be faster than the step. One calculator jumped between all these structures, which is the likely cause of any warning on its trajectory's energy.", "known_errors": ["Against 15 barriers of small molecules on Ru, Rh, Ir and NiAl, derived from measurements (three are those of functionals that match molecular beams, one of them RPBE), the mean absolute error was 0.41 eV (46% of the mean size) in rev-vdW-DF2, 0.50 (55%) in r²SCAN+rVV10, 0.35 (39%) in optB88-vdW and 0.16 (18%) in RPBE. On average rev-vdW-DF2 put the 7 from the gas 0.56 eV (77%) too low, the 5 splittings on the surface 0.29 eV (31%) too low and the 3 recombinations 0.28 eV (22%) too high. In rev-vdW-DF2, 29 differences between them of over 0.2 eV (0.87 on average) were 58% off, and 86% had the right sign. So rev-vdW-DF2 missed our pass mark (0.2 eV and 25%, with differences under 50% off and 85% right in sign). RPBE met it. Trends between faces are barely tested. No measured case had a halogen, a precursor or a large ligand, or was on Mo or a silicide.", "A random 162 steps were searched again on PET-MAD alone, about three times as hard and from another seed. In rev-vdW-DF2 its top was over 0.1 eV lower (about 14% of a typical barrier) in 24, and that much higher in 11. Only 10 of the lower ones were converged saddles that lead to the products, and those were at most 0.5 eV lower.", "As a test of the program alone, VASP made r²SCAN+rVV10 single points on the same structures for 1099 steps of smaller fragments without spin. Its barriers differed from our DFT code's by a mean 0.004 eV (0.6% of their mean size), and by at most 0.03."], "outcome": "The top is a saddle that was converged on DFT's forces, with a negative curvature along its mode. DFT relaxations from its two sides gave the structures before and after it. Those could stop at 0.05 eV/Å, so either may be a shelf and no true minimum.", "top_above_the_reactants_eV": {"rev-vdW-DF2": 1.01, "r²SCAN+rVV10": 1.06, "optB88-vdW": 0.97, "RPBE": 1.35, "range": "0.38 eV, 35% of their mean size (0.09 eV without RPBE)"}, "reaction_energy_eV": {"rev-vdW-DF2": -0.35, "r²SCAN+rVV10": -0.54, "optB88-vdW": -0.36, "RPBE": 0.21, "range": "0.75 eV, 205% of their mean size (0.19 eV without RPBE)", "signs": "differ, but only by RPBE's"}, "rates": {"about": "By transition-state theory, at kT/h over the highest in free energy of the top and the two sides, with no tunnelling, diffusion or count of equivalent paths. Where two fragments meet, a constant is per site, and is to be multiplied by both coverages. The adsorbate's atoms vibrate harmonically on a rigid slab, with imaginary modes and those under 50 cm⁻¹ raised to that, which understates the entropy of what is loosely bound.", "°C": [200, 300, 400], "forward": {"rev-vdW-DF2_zero_point_change_to_the_top_eV": -0.08, "rev-vdW-DF2_prefactor_over_the_top_at_300_°C_per_s": "5.0e+12", "log10_rate_constant_per_s": {"rev-vdW-DF2": [2.7, 4.5, 5.8], "r²SCAN+rVV10": [2.2, 4.1, 5.4], "optB88-vdW": [3.1, 4.9, 6.1], "RPBE": [-0.9, 1.5, 3.2], "range": [4.0, 3.4, 2.9], "range_without_RPBE": [0.9, 0.8, 0.7]}}, "backward": {"rev-vdW-DF2_zero_point_change_to_the_top_eV": 0.02, "rev-vdW-DF2_prefactor_over_the_top_at_300_°C_per_s": "1.2e+13", "log10_rate_constant_per_s": {"rev-vdW-DF2": [-1.7, 0.9, 2.7], "r²SCAN+rVV10": [-4.2, -1.2, 1.0], "optB88-vdW": [-1.3, 1.2, 3.0], "RPBE": [0.7, 2.9, 4.4], "range": [4.9, 4.1, 3.4], "range_without_RPBE": [2.9, 2.4, 2.0]}}}, "in_rev-vdW-DF2": {"apart": {"CF3C(O)O*": "O to 1 Ru (×2)", "F*": "F to 3 Ru", "CF2C(O)O*": "O to 1 Ru (×2); C to 1 Ru"}, "along_the_path": {"before": {"eV_against_the_top_on_the_structures_mesh": -1.02, "parting_C4–F7_Å": 1.36, "bonded": "O to 1 Ru (×2)"}, "top": {"eV_against_the_top_on_the_structures_mesh": 0.0, "parting_C4–F7_Å": 1.95, "bonded": "O to 1 Ru (×2); F to 1 Ru"}, "after": {"eV_against_the_top_on_the_structures_mesh": -0.23, "parting_C4–F7_Å": 3.17, "bonded": "O to 1 Ru (×2); F to 1 Ru"}}, "at_the_top": {"bonds_to_the_slab_Å": {"O1–Ru(s)": [2.09], "O3–Ru(s)": [2.09], "F7–Ru(s)": [2.12]}, "own_bonds_Å": {"O1–C2": 1.28, "C2–O3": 1.28, "C2–C4": 1.45, "C4–F5": 1.3, "C4–F6": 1.3}, "bader_charge_e": -0.96, "bader_charges_e": {"O1": -1.09, "C2": 1.58, "O3": -1.09, "C4": 1.46, "F5": -0.61, "F6": -0.61, "F7": -0.6}, "work_function_eV": {"clean": 5.3, "with_it": 4.96}, "d_band_centre_of_the_bonded_atoms_when_clean_eV": -1.46, "largest_move_of_a_slab_atom_Å": 0.07, "wavenumbers_cm-1": "307i 49 65 79 115 139 194 220 225 277 355 463 468 574 618 662 838 1173 1330 1349 1457", "structure_Å": "O1 0.00 0.00 2.10; C2 0.29 -1.15 2.57; O3 1.13 -2.00 2.10; C4 -0.63 -1.68 3.55; F5 -1.48 -0.92 4.17; F6 -0.41 -2.80 4.18; F7 -1.77 -2.33 2.11; Ru(s) -0.03 0.25 0.03; Ru(s) 1.34 -2.14 0.03; Ru(s) -1.45 -2.16 0.02"}}, "run_times": ["a search for a fragment's poses with the learned potential PET-MAD (71 atoms): 637 s on 16 vCPUs (Intel Xeon).", "a search for a step's saddles with the learned potential PET-MAD (71 atoms): 1,093 s on 16 vCPUs (AMD EPYC).", "rev-vdW-DF2 search for a saddle and its ends in our DFT code, with the learned potential PET-MAD choosing the steps, 2 runs (71 atoms): 444 to 3,090 s each on 16 vCPUs (AMD EPYC, Intel Xeon).", "rev-vdW-DF2 relaxation of a slab in our DFT code (64 atoms): 29 s on 16 vCPUs (AMD EPYC).", "rev-vdW-DF2 single point on a slab in our DFT code, with a search for lower electronic states, 3 runs (64 to 71 atoms): 18 to 906 s each on 16 vCPUs (AMD EPYC, Intel Xeon).", "r²SCAN+rVV10 single point on a slab in our DFT code, with a search for lower electronic states, 2 runs (64 to 71 atoms): 115 to 362 s each on 16 vCPUs (AMD EPYC, Intel Xeon).", "optB88-vdW single point on a slab in our DFT code, with a search for lower electronic states, 2 runs (64 to 71 atoms): 35 to 69 s each on 16 vCPUs (AMD EPYC).", "RPBE single point on a slab in our DFT code, with a search for lower electronic states, 2 runs (64 to 71 atoms): 31 to 74 s each on 16 vCPUs (AMD EPYC, Intel Xeon).", "searches for saddles and their ends with a learned potential, and not DFT (71 atoms): 20 s on one shared H100.", "rev-vdW-DF2 force constants of an adsorbate by finite differences in our DFT code, 2 runs (71 atoms): 367 to 371 s each on 16 vCPUs (AMD EPYC)."]}